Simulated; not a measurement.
{"formula": "LiZn2ReN4", "space_group": "Pmn2_1", "property": "spin–orbit splittings at the band edges", "method": {"name": "r²SCAN with spin–orbit coupling", "program": "dft", "known_error": "In our tests on 11 semiconductors with no atom heavier than tellurium, r²SCAN's split-off energies were typically 5% under the measured ones (in Carrier and Wei, arXiv:cond-mat/0403409), while its gaps are usually too narrow, and its spin splittings have had only one test against measurement (Sakano et al., arXiv:1205.3005)."}, "notes": ["The bands, and so the gap, were made self-consistent with spin–orbit coupling, with no atom moved.", "Coordinates of k are in the reciprocal axes of the conventional cell.", "The remaining notes are on the crystal's structure and ground state.", "The gap in r²SCAN is typically 20 to 30% too narrow, by our tests."], "values": {"r²SCAN_gap_without_the_coupling_eV": 2.23, "r²SCAN_gap_with_the_coupling_eV": 2.18, "valence_top_at": "zone-boundary point k = (0, 0.5, 0)", "conduction_bottom_at": "near k = (0.5, 0.5, 0.48)", "valence_spin_splitting_meV": 0, "valence_spin_splitting_coefficient_α_eV_Å": "under 0.05", "conduction_spin_splitting_meV": 7, "conduction_spin_splitting_coefficient_α_eV_Å": 0.13}, "structure": {"cell": {"a": 6.571, "b": 5.559, "c": 5.28}, "sites": [["Li", "2a", 0, 0.1633, 0], ["Zn", "4b", 0.2468, 0.3295, 0.4922], ["Re", "2a", 0, 0.8252, 0.4927], ["N", "2a", 0, 0.1375, 0.5965], ["N", "2a", 0, 0.8102, 0.1503], ["N", "4b", 0.2258, 0.6739, 0.6105]], "relaxed_in": "r²SCAN", "starting_structure": "a calculated one from the Alexandria database"}, "ground_state": {"method": "r²SCAN", "program": "dft", "energy_above_hull_meV_per_atom": 0, "magnetic_order": "none"}, "notes_on_the_results": {"notes": ["Without the coupling, neither edge is a threefold level that lies clear of the other bands, so no split-off energy is given.", "Spins at the valence edge: the band's two branches lie within 1 meV of each other. Near the zone-boundary point k = (0, 0.5, 0) they have no splitting that is linear in k, or one with a coefficient under 0.05 eV Å. The fit gives about 0.010, which is too small to be resolved here.", "Spins at the conduction edge: the band's two branches lie 6.5 meV apart. The edge lies 0.025 Å⁻¹ from the zone-boundary point k = (0.5, 0.5, 0.5), where time reversal makes them meet, and 1.0 meV lower than the band there. Near that point they part by 2αk, with a linear coefficient α of 0.13 eV Å along [0 0 1] and next to nothing across it. The two branches carry next to no spin."]}, "run_times": {"this_property": ["r²SCAN+SOC single point with band energies (16 atoms, 48 k-points, with a search for the band edges over many further k-points): 24 s on 16 vCPUs (AMD EPYC)."]}}